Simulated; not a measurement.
{"formula": "MgSnAs2", "space_group": "I-42d", "property": "point defect", "of": {"defect": "interstitial Sn"}, "method": {"name": "HSE06 supercell at one k-point, with the atoms held where r²SCAN+rVV10 left them after a search in PBEsol, and corrected for its size", "program": "VASP 6.6.1, with our DFT code for the band gap and the permittivities, and pydefect 0.10.1 for the correction", "known_error": "This sort of defect wasn't checked systematically, but donors' levels deeper than 0.1 eV were 0.3 eV from measured ones on average, and anion vacancies' 0.5 eV."}, "notes": ["Charges from +4 to 0 were calculated, in a supercell of 48 atoms whose images lie 11.3 Å apart. There, at one mean-value k-point, away from Γ, VASP relaxed 19 defect structures with PBEsol, and then, with r²SCAN+rVV10, the best at each charge that the defect held. A relaxation stops, often at its first step in the second functional, once it is predicted to gain under 4 meV more in the first or 8 meV in the second, and that gain is counted. One that runs out of steps may have up to 50 meV left. The size correction (after Kumagai and Oba) uses a static permittivity of 11.7 to 12.5 by axis."], "caution": "Some of these results are doubtful; see the notes after them.", "structure": {"cell": {"a": 6.072, "c": 11.871}, "sites": [["Mg", "4a", 0, 0, 0], ["Sn", "4b", 0, 0, 0.5], ["As", "8d", 0.2499, 0.25, 0.125]], "relaxed_in": "r²SCAN+rVV10", "starting_structure": "a calculated one from the Materials Project"}, "values": {"host_band_gap_eV": 1.3, "stable_charges": [4, 2, 1, 0], "further_charges_may_be_stable": true, "transition_levels": [{"charges": "+4/+2", "above_valence_band_eV": 0.03, "below_conduction_band_eV": 1.27}, {"charges": "+2/+1", "above_valence_band_eV": 0.99, "below_conduction_band_eV": 0.31}, {"charges": "+1/0", "above_valence_band_eV": 1.16, "below_conduction_band_eV": 0.13}]}, "ground_state": {"method": "r²SCAN+rVV10", "program": "our DFT code", "energy_above_hull_meV_per_atom": 0, "magnetic_order": "none"}, "notes_on_the_results": {"notes": ["VASP then ran HSE06 on five of the defect's structures and on the perfect cell, with the atoms held. Those are the states that were stable in r²SCAN or might become so, and the hybrid hasn't tested any other charge. The valence-band top is the perfect cell's highest level, moved by r²SCAN's step from its k-point to the true top, and the gap of 1.3 eV is HSE06's by our DFT code. These values leave out spin–orbit coupling, which narrows the ground state's gap by 0.07 eV.", "As the Fermi level rises through the gap, the defect's charge goes from +4 to +2, then +1, then 0. (+4/+2) lies 0.03 eV above the valence-band top and 1.27 eV below the conduction-band bottom. It takes more than one electron at once (negative U), and there the charge +3 lies 0.17 eV higher. (+2/+1) lies 0.99 eV above the valence-band top and 0.31 eV below the conduction-band bottom. (+1/0) lies 1.16 eV above the valence-band top and 0.13 eV below the conduction-band bottom. No negative state was found to be stable in the gap.", "Counting from the valence-band top, the study from r²SCAN+rVV10's energies, in the same gap, has (+2/+1) at 0.85 eV; (+1/0) at 1.06 eV.", "At a charge of +2, it has 2 Mg at 2.88 Å, 6 As at 2.93 to 3.06 Å and 2 Sn at 3.03 Å. At a charge of +1, with one unpaired electron and 59% of the atoms' spin on two Sn and two As, it has 6 As at 2.77 to 3.12 Å, 2 Mg at 2.90 Å and 2 Sn at 3.08 Å. At a charge of 0, it has 6 As at 2.69 to 3.21 Å, 2 Mg at 2.86 to 2.91 Å and 2 Sn at 3.15 Å, and 2 Sn atoms have moved 0.6 to 0.7 Å away from it. At a charge of +4, it has 4 As at 2.60 to 2.70 Å and 1 Mg at 3.00 Å, and one Mg atom has moved 2.8 Å away from it.", "No run was made at a negative charge, since the search stops where PBEsol shows no level of the defect's own for more electrons, so such a state isn't ruled out. That near the valence-band top, and at so high a charge, (+4/+2) may not lie in the gap at all, given the error of the correction for the cell's size.", "Each charge's spin was chosen in PBEsol, at a k-point that splits degenerate levels, so a higher one may be the true one. Only its likeliest places were calculated, so a lower one may have been missed. At a charge of +4 it has pushed one Mg so far that it may have taken that atom's site, and left that atom as the interstitial. The two may then cost less apart. Only the nearest neighbours are listed, so longer bonds may be left out.", "The charge +1 is stable by only 0.08 eV, which is within this method's error, so it may not be stable at all.", "The remaining notes are on the crystal's structure and ground state.", "At its size, the gap in r²SCAN+rVV10 is typically 20 to 40% too narrow, by our tests, and can be under half the real one."]}, "run_times": {"this_property": ["Our DFT code, r²SCAN single point, 2 runs (8 atoms): 5 s (75 k-points) and 12 s (200 k-points) on 4 vCPUs.", "Our DFT code, r²SCAN single point with band energies, 3 runs (8 atoms): from 8 s (5×5×5 k-mesh, bands at 4 k-points) to 23 s (75 k-points, bands at 49 k-points) on 4 vCPUs, summing to 48 s.", "Our DFT code, HSE06 single point with band energies (8 atoms, 75 k-points, bands at 2 k-points): 52 s on 16 vCPUs (AMD EPYC).", "Our DFT code, r²SCAN DFPT Γ-point phonons, permittivity and Born charges with their ground state (8 atoms, 5×5×5 k-mesh, 9×9×9 k-mesh for the density and further k-points of its own for the field's response): 73 s on 16 vCPUs (AMD EPYC).", "pydefect, finite-size charge corrections, 22 runs: 2 to 3 s each on 4 vCPUs (AMD EPYC), summing to 52 s.", "Its runs, timed or not, include those on the perfect crystal, and the semilocal search for the defect's structures."]}}